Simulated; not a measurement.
{"material": "amorphous Si₄₀Y₃₂Al₂₈ oxynitride with 13% N", "nominal_atomic_percent": {"Al": 10.78, "N": 7.99, "O": 53.49, "Si": 15.41, "Y": 12.33}, "how_its_cells_were_made": "The learned potential PET-MAD-S 1.6 cooled 6 melts of about 100 atoms (starting temperature 3800 to 4300 K) at 83 to 94 K/ps, with its pressure corrected to DFT's, to 45% of their starting temperature, and then to 300 K in a few ps. VASP, in r²SCAN+rVV10 without spin, then relaxed each glass's atoms and volume at 0 K. Springs kept the hot anions from pairing. So fast a quench leaves more disorder than a real glass has, and the composition may really crystallise or unmix.", "cell": "Number 6 of 6. One cell's values scatter about the glass's.", "atoms_in_the_cell": {"Al": 10, "N": 8, "O": 53, "Si": 16, "Y": 12}, "structure": {"method": "A learned potential's quench, last relaxed in r²SCAN+rVV10 by our DFT code.", "cubic_cell_side_angstrom": 10.936, "positions_angstrom": {"Al": [[5.31, 4.62, 7.22], [9.31, 0.52, 0.74], [3.02, 2.51, 4.23], [3.4, 8.05, 9.01], [7.6, 0.19, 6.01], [10.29, 9.72, 6.33], [6.58, 5.52, 0.93], [3.31, 0.48, 9.94], [9.23, 5.54, 9.63], [3.16, 7.96, 2.53]], "N": [[4.07, 5.33, 5.99], [5.44, 7.8, 5.78], [6.27, 9.94, 0.64], [4.3, 9.37, 2.76], [10.68, 3.71, 1.84], [2.08, 2.32, 2.67], [2.17, 4.74, 0.56], [9.29, 10.94, 5.38]], "O": [[5.87, 5.79, 3.94], [6.83, 8.45, 3.77], [6.87, 9.96, 7.11], [4.74, 0.85, 8.79], [2.28, 3.01, 5.7], [4.02, 3.94, 3.63], [4.67, 5.57, 0.6], [3.69, 2.31, 10.41], [9.96, 5.03, 4.15], [8.96, 3.24, 5.92], [0.79, 9.07, 9.9], [0.4, 10.25, 7.62], [8.76, 0.19, 2.56], [9.12, 0.34, 9.7], [0.59, 2.87, 7.74], [2.71, 7.44, 0.89], [7.76, 4.8, 10.56], [6.54, 0.21, 4.57], [9.58, 9.63, 0.64], [6.59, 2.72, 3.88], [4.9, 8.19, 9.84], [5.35, 0.97, 2.23], [5.44, 6.25, 7.89], [1.49, 8.33, 2.92], [10.81, 6.03, 1.58], [8.4, 2.13, 0.44], [10.92, 1.26, 0.99], [2.88, 6.41, 9.48], [8.79, 6.11, 8.02], [9.29, 8.56, 7.18], [3.44, 6.6, 3.59], [1.56, 0.76, 9.53], [6.37, 2.53, 9.76], [9.88, 8.15, 2.96], [0.17, 8.47, 5.33], [7.35, 8.77, 9.5], [3.24, 7.77, 7.28], [10.46, 1.9, 3.66], [7.44, 1.5, 7.22], [3.65, 10.73, 0.52], [2.95, 9.8, 8.88], [4.39, 3.54, 8.22], [8.21, 5.28, 2.31], [0.67, 5.27, 6.44], [6.8, 7.29, 0.74], [6.8, 4.0, 6.73], [6.23, 3.71, 1.16], [9.78, 7.08, 10.37], [10.66, 4.52, 10.18], [4.29, 1.3, 4.56], [8.77, 3.3, 8.62], [7.81, 6.56, 5.41], [0.2, 10.42, 3.57]], "Si": [[4.41, 6.86, 6.7], [9.79, 0.39, 3.82], [8.03, 3.03, 7.23], [7.31, 3.22, 0.04], [0.52, 4.72, 0.69], [1.36, 10.21, 8.91], [0.47, 2.22, 2.25], [4.23, 5.4, 4.28], [5.73, 1.41, 3.76], [9.83, 5.04, 2.52], [6.51, 7.17, 4.64], [4.85, 10.43, 1.54], [4.82, 2.4, 9.27], [0.2, 8.8, 3.74], [6.22, 8.5, 10.69], [3.16, 6.05, 0.13]], "Y": [[6.94, 0.14, 9.06], [7.2, 7.72, 7.5], [2.16, 4.29, 7.56], [3.77, 3.37, 1.43], [9.59, 9.0, 9.37], [9.99, 6.56, 6.16], [0.14, 3.29, 5.51], [4.87, 9.74, 4.8], [10.51, 2.23, 9.48], [7.7, 4.37, 4.44], [0.29, 8.08, 0.9], [8.01, 8.98, 2.07]]}}, "density": {"method": "The volume that VASP's r²SCAN+rVV10 gave after the learned potential's quench.", "known_error": "It was 4% from the measured density (root mean square) in 45 oxide glasses and dense films.", "g_per_cm3": 3.49}, "thermal_conductivity": {"method": "Calculated by the harmonic theory of Allen and Feldman, in r²SCAN+rVV10 without spin, by our plane-wave PAW DFT code. That relaxed the cell's atoms again at its volume, to 0.003 eV/Å, and found its force constants by perturbation theory, at 500 eV and Γ. They were interpolated to 4×4×4 wavevectors, with the long-ranged forces of the Born charges. A mode's diffusivity sums its couplings to the others by the heat flux, and we gave that sum's delta function a Gaussian's standard deviation of 1.4 meV, which is four spacings of the lower half of the modes. The modes have Bose–Einstein statistics, and the structure is frozen at every temperature. Anharmonicity, the long free paths of sound waves, any electrons' heat and a film's interfaces are left out.", "known_error": "It usually reads low, and it failed its check on films. For about 55 bulk oxide glasses at room temperature, it gave a median 0.8 of the measured value, and 0.65 to 1.1 for eight in ten. About a quarter of those were measured as diffusivities, which we multiplied by our own heat capacities. For 19 oxide and nitride films the median was 0.8 too, but that range was 0.5 to 1.6, and it predicted the changes between one laboratory's films no better than assuming none. In–Zn and In–Ga–Zn oxides read 0.45 to 0.75, and no oxide of Hf or Zr could be checked. Other temperatures are nearly unchecked, and the cold values can be much lower still, as Si₃N₄'s was at 100 K.", "at_300_k_w_per_m_k": 0.87, "along_x_y_and_z_at_300_k_w_per_m_k": [0.865, 0.905, 0.84], "by_temperature_w_per_m_k": {"100 K": 0.424, "150 K": 0.601, "200 K": 0.723, "250 K": 0.808, "300 K": 0.87, "400 K": 0.95, "500 K": 0.998, "600 K": 1.03}}, "dielectric_response": {"method": "Perturbation theory in r²SCAN+rVV10 by our DFT code, on a shifted 2×2×2 mesh, with the ions' part from the harmonic modes at Γ. One soft mode can dominate that part in a cell.", "known_error": "These weren't themselves checked against measurements. In 356 oxide cells both constants were a median 2% above those of a method in VASP, whose static constant erred by about 25% against measured oxides. That one was 1.6 to 1.8 times too high for five of nine films with much La or Zr, and only 0.4 to 0.6 of the four highest measured constants, those of Nb₂O₅, SrTa₂O₆, LaLuO₃ and a bismuth borate.", "electronic_dielectric_constant": 3.04, "static_dielectric_constant": 9.32, "mean_born_charges_e": {"Al": 2.8, "N": -2.21, "O": -1.94, "Si": 3.09, "Y": 3.59}}, "run_times": ["r²SCAN+rVV10 relaxation, perturbation theory with a field and Allen–Feldman sums in our DFT code (99 atoms): 562 s on 16 vCPUs (AMD EPYC)."]}